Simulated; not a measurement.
{"formula": "SrRu2P2", "space_group": "I4/mmm", "property": "thermal expansion", "method": {"name": "the quasi-harmonic approximation to first order (Grüneisen's relation), by finite displacements in r²SCAN", "program": "The DFT code for the forces and stresses, with our own scripts for the phonons and their sums", "known_error": "In our test of r²SCAN on 24 metals, mostly elements, the mean coefficient near 300 K was typically 10% from the measured one, and nine in ten were within 27%, while along an axis r²SCAN and PBEsol differed by up to 7 × 10⁻⁶/K in seven metals, and by 17 in a layered one."}, "notes": ["The phonons are frozen waves at 3 special wavevectors, in supercells of up to 20 atoms, with the crystal pulled and pushed by up to 0.8%.", "The modes and the stiffness are kept as at 0 K, so above 300 K a real crystal's coefficient usually rises further than these do.", "The full quasi-harmonic approximation, which lets the crystal soften as it swells and here, as a simplification, takes each frequency as a straight line in the strain, is no surer than the first order.", "In our test, a finer set of wavevectors typically moved the Grüneisen parameter of a group of modes by under 0.1, but by up to 0.4, and its mean frequency by up to 6%.", "The listed modes are at the volume of 0 K, and their Grüneisen parameters are for pressure from all sides. A single mode's is less sure than a group's, above all at a low frequency.", "In a metal the axes are much less sure than their mean.", "Left out are defects, melting and other changes of phase, and any anharmonicity beyond the modes' shift with strain.", "A mean coefficient is over the directions, and at one temperature unless a range is named. The bulk moduli are Reuss's bound. Those at 0 and 300 K are the static lattice's at those temperatures' volumes, so they have only the softening that comes from swelling. The modes are grouped by frequency, and their Grüneisen parameters are weighted by heat capacity. Those, the thermal pressures and any compliances are at the volume of 0 K with zero-point motion, and the mean coefficient is the thermal pressure over three times the modulus there.", "Wavevectors q are in the reciprocal axes of the conventional cell."], "caution": "Some of these results are doubtful; see the notes after them.", "structure": {"cell": {"a": 4.032, "c": 11.32}, "sites": [["Sr", "2a", 0, 0, 0], ["Ru", "4d", 0, 0.5, 0.25], ["P", "4e", 0, 0, 0.3497]], "relaxed_in": "r²SCAN", "starting_structure": "a calculated one from the Materials Project"}, "values": {"mean_linear_expansion_at_300_K_1e-6_per_K": 9.5, "expansion_by_axis_at_300_K_1e-6_per_K": {"a": 4.0, "b": 4.0, "c": 20}, "thermal_pressure_by_axis_at_300_K_MPa_per_K": {"a": 2.4, "b": 2.4, "c": 2.3}, "compliances_at_0_K_per_TPa": {"S11 + S12": 3.67, "S13": -2.14, "S33": 13.4}, "mean_linear_expansion_by_temperature_1e-6_per_K": {"100 K": 6.4, "200 K": 8.7, "300 K": 9.5, "400 K": 9.8, "500 K": 10.0, "700 K": 10.2, "1000 K": null, "1300 K": null}, "mean_linear_expansion_from_300_to_1000_K_1e-6_per_K": null, "fully_quasi_harmonic_expansion_at_300_K_1e-6_per_K": 9.9, "electrons_part_of_expansion_1e-6_per_K": 0.1, "mean_gruneisen_parameter_at_300_K": 1.16, "mean_frequency_by_third_of_the_modes_cm-1": {"lowest": 94, "middle": 222, "highest": 366}, "gruneisen_parameter_by_third_of_the_modes": {"lowest": 2.0, "middle": 0.7, "highest": 0.7}, "part_of_mean_expansion_by_third_of_the_modes_1e-6_per_K": {"lowest": 5.9, "middle": 1.8, "highest": 1.6}, "thermal_pressure_at_300_K_MPa_per_K": 2.3, "zero_point_swelling_percent_of_volume": 0.39, "volume_at_300_K_Å3_per_atom": 18.59, "density_at_300_K_g_per_cm3": 6.28, "static_bulk_modulus_GPa": 83, "bulk_modulus_at_0_K_GPa": 82, "bulk_modulus_at_300_K_GPa": 81, "heat_capacity_at_constant_pressure_at_300_K_J_per_K_mol_atoms": 22.6, "specific_heat_at_300_K_J_per_g_K": 0.321, "electrons_part_of_heat_capacity_J_per_K_mol_atoms": 0.2, "calculated_wavevectors": [{"at": "q = (1/4, 1/4, 1/2)", "percent_of_zone": 50.0, "modes_as_cm-1_and_gruneisen_parameter": [[63, 0.6], [93, 1.2], [97, 2.2], [103, 2.8], [115, 3.1], [160, 0.8], [174, 0.84], [224, 0.61], [225, 0.47], [326, 0.61], [346, 0.69], [346, 0.74], [369, 0.73], [374, 0.66], [393, 0.6]]}, {"at": "q = (1/4, 1/4, 0)", "percent_of_zone": 25.0, "modes_as_cm-1_and_gruneisen_parameter": [[66, 2.8], [90, 1.0], [97, 2.1], [102, 2.5], [119, 3.3], [160, 0.8], [175, 0.64], [224, 0.63], [225, 0.51], [331, 0.56], [346, 0.78], [349, 0.77], [364, 0.72], [375, 0.68], [397, 0.61]]}, {"at": "q = (1/4, 1/4, 1)", "percent_of_zone": 25.0, "modes_as_cm-1_and_gruneisen_parameter": [[63, -1.4], [96, 1.3], [97, 2.5], [108, 3.0], [108, 2.9], [160, 0.7], [174, 1.06], [224, 0.59], [227, 0.44], [321, 0.63], [344, 0.7], [351, 0.69], [373, 0.74], [373, 0.64], [388, 0.59]]}]}, "ground_state": {"method": "r²SCAN", "program": "dft", "energy_above_hull_meV_per_atom": 0, "magnetic_order": "none"}, "notes_on_the_results": {"notes": ["The wavevectors were chosen by the learned potentials PET-OMAD and PET-MAD, which give 9.4 and 18.4 × 10⁻⁶/K for the mean coefficient at 300 K, on structures that the potentials relaxed and DFT didn't. In our tests such a set typically missed a denser one's mean coefficient by 1%, and one time in ten by 4%, and an axis by three times as much.", "By 1000 K its length along an axis has changed by over 1.7%, beyond which this first-order theory isn't trusted. At face value, and if the crystal stays solid, its mean coefficients in 10⁻⁶/K are 10.4 at 1000 K, 10.6 at 1300 K and an average of 10.1 from 300 to 1000 K, none of which is counted as a result.", "Modes with a negative Grüneisen parameter cancel 2% of what the rest adds to the mean coefficient.", "In DFT the crystal has no imaginary mode at the wavevectors that were calculated for these numbers, near the volume that zero-point motion gives it. The electrons are smeared by 0.25 eV, which can hide an instability that comes from states near the Fermi level. The crystal is stable throughout the zone in the learned potentials PET-OMAD, PET-MAD and PET-OMat, on structures that the potentials relaxed and DFT didn't.", "A separate calculation of its harmonic spectrum, by frozen waves, found no imaginary mode at its own wavevectors."]}, "run_times": {"this_property": ["The learned potential PET-OMAD, relaxation, and quasi-harmonic phonons in supercells (5-atom unit cell): 41 s on 4 vCPUs (AMD EPYC).", "The learned potential PET-MAD, relaxation, and quasi-harmonic phonons in supercells (5-atom unit cell): 63 s on 4 vCPUs (AMD EPYC).", "The learned potential PET-OMat, relaxation, and quasi-harmonic phonons in supercells (5-atom unit cell): 41 s on 4 vCPUs (AMD EPYC).", "r²SCAN single point, 12 runs (5 atoms, 864 k-points): 7 to 13 s each on 4 vCPUs (Intel Xeon), summing to 1.9 min.", "r²SCAN single point, 44 runs (20 atoms): from 15 s (90 k-points) to 52 s (96 k-points) on 16 vCPUs, summing to 20 min.", "Together these used 5.5 vCPU-hours."]}}